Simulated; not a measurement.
{"formula": "Rb3La2BiSe6", "space_group": "C2/m", "property": "effective masses", "method": {"name": "r²SCAN+rVV10 without spin–orbit coupling or phonons, as the bare bands' conductivity masses, averaged over each edge's carriers at 300 K", "program": "The DFT code and BoltzTraP2 26.3.1", "known_error": "Without spin–orbit coupling, masses in compounds of Tl, Pb, Bi, Po or At can be far off, and in our tests on two lead chalcogenides were about four times the measured ones or more."}, "notes": ["A carrier's mass is the harmonic mean over directions.", "The distance to the next band is the least at one k-point, among the states within 0.1 eV of the edge.", "Spin–orbit coupling on its heavy atoms can change the masses markedly.", "Coordinates of k are in the reciprocal axes of the conventional cell.", "The remaining notes are on the crystal's structure and ground state.", "Without spin–orbit coupling, the gap in r²SCAN+rVV10 of a compound of Pb, Bi or Po can be far wider than the real one, as it is in PbTe and Bi₂Te₃.", "With spin–orbit coupling a gap in r²SCAN+rVV10 is usually too narrow, so it needn't be nearer the real one than the gap without."], "structure": {"cell": {"a": 7.604, "b": 13.17, "c": 8.296, "beta": 107.8}, "sites": [["Rb", "2a", 0, 0, 0], ["Rb", "4g", 0, 0.3336, 0], ["La", "4h", 0, 0.1667, 0.5], ["Bi", "2d", 0, 0.5, 0.5], ["Se", "4i", 0.2394, 0, 0.7052], ["Se", "8j", 0.2329, 0.3355, 0.7052]], "relaxed_in": "r²SCAN+rVV10", "starting_structure": "a calculated one from the Alexandria database"}, "values": {"electron_mass_mₑ": 0.95, "electron_masses_by_direction_mₑ": {"at 2° from the normal to the ab plane": 0.7, "across that direction": 1.1}, "electron_density_of_states_mass_mₑ": 2.2, "effective_density_of_conduction_states_at_300_K_per_cm3": 8.3e+19, "conduction_bottom_at": "zone-boundary point k = (0, 1, 0)", "distance_to_the_next_conduction_band_eV": 0.09, "hole_mass_mₑ": 2.3, "hole_masses_by_direction_mₑ": {"along b": 1.6, "at 3° from a": 1.6, "at 3° from the normal to the ab plane": 15}, "hole_density_of_states_mass_mₑ": 6.8, "effective_density_of_valence_states_at_300_K_per_cm3": 4.5e+20, "valence_top_at": "near k = (0.08, 0.33, −0.13)", "distance_to_the_next_valence_band_eV": 0.03}, "ground_state": {"method": "r²SCAN+rVV10", "program": "dft", "energy_above_hull_meV_per_atom": 2, "magnetic_order": "none"}, "run_times": {"this_property": ["r²SCAN+rVV10 single point with band energies, 6 runs (12 atoms, 3×3×3 k-mesh): from 7 s (bands at 52 k-points) to 32 s (bands at 320 k-points) on 16 vCPUs, summing to 2.0 min.", "r²SCAN+rVV10 single point with band energies (12 atoms, 3×3×3 k-mesh, bands at 1 k-point): 8 s on 4 vCPUs (AMD EPYC).", "BoltzTraP2, band interpolation and Boltzmann transport (12 atoms, 9 bands, 635 irreducible k-points): 27 s on 4 vCPUs (AMD EPYC).", "Together these used 34 vCPU-minutes."]}}